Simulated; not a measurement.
{"step": "SiClI* → SiCl* + I*", "face": "NiSi₂(111)", "about": "Part of a network of reactions for the thermal atomic layer deposition of NiSi2 on itself. The slab was cut from the crystal at rev-vdW-DF2's lattice (a = 5.437 Å), and is 10.9 Å thick, with its lowest 50% of atoms held and Si outermost. In rev-vdW-DF2 it had the lowest surface energy of 18 endings of 9 low-index faces that aren't polar, each in its smallest cell, at chemical potentials midway between those of the film's equilibria with its two neighbouring solids. In rev-vdW-DF2's tests of this slab with Cl, CO and an adatom, a finer k-mesh than the energies' moved an energy of adsorption by up to 0.02 eV (2.5%), a wider cell (where the site was the same) by 0.009 eV (1.1%), and more held layers by 0.01 eV (1.2%), where the percentages are of those energies' mean size.", "method": "Plane-wave PAW DFT in our DFT code. rev-vdW-DF2 made the structures and vibrations, from starts that learned potentials proposed, and r²SCAN+rVV10, optB88-vdW and RPBE are single points on those structures. optB88-vdW is close kin to rev-vdW-DF2, so their agreement shows little, and RPBE has no dispersion, so it binds large fragments too weakly. A star marks what is adsorbed. Each fragment is alone in its cell on a clean face, where a film that grows is crowded and rough. Energies are electronic, with no zero-point energy unless they say so. The slab is Ni36Si72, with its lowest 54 atoms held, in a cell of 1.15 nm² by 27.5 Å, with a dipole correction. Its k-mesh is 2×2 shifted for structures and 3×3 shifted for energies, which are extrapolated from a Gaussian smearing of 0.2 eV. Each energy had a search for lower electronic states. rev-vdW-DF2's also tested for a magnet, and the other methods have spin only where it found one. Wavenumbers are with the slab held still, so by the reduced mass the stretch of a bond to one of its atoms is too low, by up to about half where that atom is much the lighter. Reactants and products are each at their lowest found, and apart, from runs that aren't among those timed here. Atoms count as bonded within 1.22 times the sum of their covalent radii plus 0.1 Å, and hollows of different stacking aren't told apart.", "search": "The learned potential PET-MAD began 18 scans and 40 guesses with the bonds half made, and refined the lowest, which it also tried at 24 other places. Another learned potential climbed from 32 copies of the lowest tops. DFT tried 2 of the lowest paths, and a lower one may exist. Moves between sites and conformers are taken to be faster than the step. One calculator jumped between all these structures, which is the likely cause of any warning on its trajectory's energy.", "known_errors": ["Against 15 barriers of small molecules on Ru, Rh, Ir and NiAl, derived from measurements (three are those of functionals that match molecular beams, one of them RPBE), the mean absolute error was 0.41 eV (46% of the mean size) in rev-vdW-DF2, 0.50 (55%) in r²SCAN+rVV10, 0.35 (39%) in optB88-vdW and 0.16 (18%) in RPBE. On average rev-vdW-DF2 put the 7 from the gas 0.56 eV (77%) too low, the 5 splittings on the surface 0.29 eV (31%) too low and the 3 recombinations 0.28 eV (22%) too high. In rev-vdW-DF2, 29 differences between them of over 0.2 eV (0.87 on average) were 58% off, and 86% had the right sign. So rev-vdW-DF2 missed our pass mark (0.2 eV and 25%, with differences under 50% off and 85% right in sign). RPBE met it. Trends between faces are barely tested. No measured case had a halogen, a precursor or a large ligand, or was on Mo or a silicide.", "A random 162 steps were searched again on PET-MAD alone, about three times as hard and from another seed. In rev-vdW-DF2 its top was over 0.1 eV lower (about 14% of a typical barrier) in 24, and that much higher in 11. Only 10 of the lower ones were converged saddles that lead to the products, and those were at most 0.5 eV lower.", "As a test of the program alone, VASP made r²SCAN+rVV10 single points on the same structures for 1099 steps of smaller fragments without spin. Its barriers differed from our DFT code's by a mean 0.004 eV (0.6% of their mean size), and by at most 0.03."], "outcome": "On the lowest proposed path DFT found no saddle, and its start relaxed straight to the products. The top is no stationary point: DFT relaxed it with its reacting coordinates held where PET-MAD's path was highest, and with springs on any other bond within the adsorbate that was about to part.", "top_above_the_reactants_eV": {"rev-vdW-DF2": -0.06, "r²SCAN+rVV10": -0.09, "optB88-vdW": -0.04, "RPBE": -0.04, "range": "0.05 eV, of values near zero (0.05 eV without RPBE)"}, "reaction_energy_eV": {"rev-vdW-DF2": -0.21, "r²SCAN+rVV10": -0.29, "optB88-vdW": -0.2, "RPBE": -0.18, "range": "0.11 eV, 50% of their mean size (0.09 eV without RPBE)", "signs": "agree"}, "rates": {"about": "By transition-state theory, at kT/h over the highest in free energy of the top and the two sides, with no tunnelling, diffusion or count of equivalent paths. Where two fragments meet, a constant is per site, and is to be multiplied by both coverages. The adsorbate's atoms vibrate harmonically on a rigid slab, with imaginary modes and those under 50 cm⁻¹ raised to that, which understates the entropy of what is loosely bound.", "°C": [200, 300, 400], "forward": {"rev-vdW-DF2_zero_point_change_to_the_top_eV": -0.01, "rev-vdW-DF2_prefactor_over_the_top_at_300_°C_per_s": "1.7e+12", "log10_rate_constant_per_s": {"rev-vdW-DF2": [12.9, 12.8, 12.7], "r²SCAN+rVV10": [13.0, 13.1, 13.0], "optB88-vdW": [12.7, 12.6, 12.6], "RPBE": [12.6, 12.6, 12.5], "range": [0.4, 0.5, 0.5], "range_without_RPBE": [0.3, 0.5, 0.4]}}, "backward": {"rev-vdW-DF2_zero_point_change_to_the_top_eV": 0.0, "rev-vdW-DF2_prefactor_over_the_top_at_300_°C_per_s": "8.9e+11", "log10_rate_constant_per_s": {"rev-vdW-DF2": [10.4, 10.6, 10.8], "r²SCAN+rVV10": [9.6, 10.2, 10.5], "optB88-vdW": [10.3, 10.6, 10.8], "RPBE": [10.3, 10.6, 10.8], "range": [0.8, 0.4, 0.3], "range_without_RPBE": [0.8, 0.4, 0.3]}}}, "in_rev-vdW-DF2": {"apart": {"SiClI*": "Si to 2 Si", "I*": "I to 1 Si", "SiCl*": "Si to 1 Ni and 2 Si"}, "along_the_path": {"top": {"eV_against_the_top_on_the_structures_mesh": 0.0, "parting_Si2–I3_Å": 2.69, "bonded": "Si to 1 Ni and 2 Si; I to 1 Si"}, "after": {"eV_against_the_top_on_the_structures_mesh": -0.15, "parting_Si2–I3_Å": 3.86, "bonded": "Si to 1 Ni and 2 Si; I to 1 Si"}}, "at_the_top": {"bonds_to_the_slab_Å": {"Si2–Si(s)": [2.41, 2.41], "Si2–Ni(s)": [2.76], "I3–Si(s)": [2.99]}, "own_bonds_Å": {"Cl1–Si2": 2.08, "Si2–I3": 2.69}, "bader_charge_e": -0.17, "bader_charges_e": {"Cl1": -0.73, "Si2": 0.88, "I3": -0.32}, "work_function_eV": {"clean": 4.74, "with_it": 4.93}, "d_band_centre_of_the_bonded_atoms_when_clean_eV": -2.67, "largest_move_of_a_slab_atom_Å": 0.17, "wavenumbers_cm-1": "9i 36 57 64 97 149 236 283 510", "structure_Å": "Cl1 0.00 0.00 3.15; Si2 1.22 0.70 1.61; I3 3.27 1.88 2.88; Ni(s) 0.18 0.10 -0.87; Si(s) 0.30 2.31 0.07; Si(s) 2.15 -0.89 0.07; Si(s) 4.08 2.36 0.04"}}, "notes": ["Another path has a saddle in rev-vdW-DF2, at +0.45 eV from this top.", "In rev-vdW-DF2, r²SCAN+rVV10, optB88-vdW, RPBE the top lies below the reactants or the products, so the barrier is only the rise to the higher of those."], "run_times": ["a search for a fragment's poses with the learned potential PET-MAD (111 atoms): 560 s on 16 vCPUs (Intel Xeon).", "a search for a step's saddles with the learned potential PET-MAD (111 atoms): 1,062 s on 16 vCPUs (Intel Xeon).", "rev-vdW-DF2 search for a saddle and its ends in our DFT code, with the learned potential PET-MAD choosing the steps (111 atoms): 939 s on 16 vCPUs (AMD EPYC).", "rev-vdW-DF2 relaxation of a slab in our DFT code (108 atoms): 33 s on 16 vCPUs (AMD EPYC).", "rev-vdW-DF2 single point on a slab in our DFT code, with a search for lower electronic states, 3 runs (108 to 111 atoms): 26 to 497 s each on 16 vCPUs (AMD EPYC, Intel Xeon).", "r²SCAN+rVV10 single point on a slab in our DFT code, with a search for lower electronic states, 2 runs (108 to 111 atoms): 128 to 736 s each on 16 vCPUs (AMD EPYC, Intel Xeon).", "optB88-vdW single point on a slab in our DFT code, with a search for lower electronic states, 2 runs (108 to 111 atoms): 47 to 63 s each on 16 vCPUs (AMD EPYC).", "RPBE single point on a slab in our DFT code, with a search for lower electronic states, 2 runs (108 to 111 atoms): 35 to 45 s each on 16 vCPUs (AMD EPYC).", "searches for saddles and their ends with a learned potential, and not DFT (111 atoms): 14 s on one shared H100.", "rev-vdW-DF2 force constants of an adsorbate by finite differences in our DFT code (111 atoms): 263 s on 16 vCPUs (AMD EPYC)."]}